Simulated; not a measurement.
{"step": "SiHI2* → SiHI* + I*", "face": "NbSi₂(10-12)", "about": "Part of a network of reactions for the thermal atomic layer deposition of NbSi2 on itself. The slab was cut from the crystal at rev-vdW-DF2's lattice (a = 4.810, c = 6.607 Å), and is 7.6 Å thick, with its lowest 52% of atoms held and Si outermost. In rev-vdW-DF2 it had the lowest surface energy, by only 1 to 3%, of 24 endings of 6 low-index faces that aren't polar, each in its smallest cell, at chemical potentials midway between those of the film's equilibria with its two neighbouring solids. In rev-vdW-DF2's tests of this slab with Cl, CO and an adatom, a finer k-mesh than the energies' moved an energy of adsorption by up to 0.006 eV (0.5%), a wider cell (where the site was the same) by 0.01 eV (1.0%), and more held layers by 0.03 eV (2.5%), where the percentages are of those energies' mean size.", "method": "Plane-wave PAW DFT in our DFT code. rev-vdW-DF2 made the structures and vibrations, from starts that learned potentials proposed, and r²SCAN+rVV10, optB88-vdW and RPBE are single points on those structures. optB88-vdW is close kin to rev-vdW-DF2, so their agreement shows little, and RPBE has no dispersion, so it binds large fragments too weakly. A star marks what is adsorbed. Each fragment is alone in its cell on a clean face, where a film that grows is crowded and rough. Energies are electronic, with no zero-point energy unless they say so. The slab is Nb27Si60, with its lowest 45 atoms held, in a cell of 1.53 nm² by 25 Å, with a dipole correction. Its k-mesh is 2×2 shifted for structures and 3×3 shifted for energies, which are extrapolated from a Gaussian smearing of 0.2 eV. Each energy had a search for lower electronic states. rev-vdW-DF2's also tested for a magnet, and the other methods have spin only where it found one. Wavenumbers are with the slab held still, so by the reduced mass the stretch of a bond to one of its atoms is too low, by up to about half where that atom is much the lighter. Reactants and products are each at their lowest found, and apart, from runs that aren't among those timed here. Atoms count as bonded within 1.22 times the sum of their covalent radii plus 0.1 Å, and hollows of different stacking aren't told apart.", "search": "The learned potential PET-MAD began 18 scans and 40 guesses with the bonds half made, and refined the lowest, which it also tried at 24 other places. Another learned potential climbed from 32 copies of the lowest tops. DFT tried 2 of the lowest paths, and a lower one may exist. Moves between sites and conformers are taken to be faster than the step. One calculator jumped between all these structures, which is the likely cause of any warning on its trajectory's energy.", "known_errors": ["Against 15 barriers of small molecules on Ru, Rh, Ir and NiAl, derived from measurements (three are those of functionals that match molecular beams, one of them RPBE), the mean absolute error was 0.41 eV (46% of the mean size) in rev-vdW-DF2, 0.50 (55%) in r²SCAN+rVV10, 0.35 (39%) in optB88-vdW and 0.16 (18%) in RPBE. On average rev-vdW-DF2 put the 7 from the gas 0.56 eV (77%) too low, the 5 splittings on the surface 0.29 eV (31%) too low and the 3 recombinations 0.28 eV (22%) too high. In rev-vdW-DF2, 29 differences between them of over 0.2 eV (0.87 on average) were 58% off, and 86% had the right sign. So rev-vdW-DF2 missed our pass mark (0.2 eV and 25%, with differences under 50% off and 85% right in sign). RPBE met it. Trends between faces are barely tested. No measured case had a halogen, a precursor or a large ligand, or was on Mo or a silicide.", "A random 162 steps were searched again on PET-MAD alone, about three times as hard and from another seed. In rev-vdW-DF2 its top was over 0.1 eV lower (about 14% of a typical barrier) in 24, and that much higher in 11. Only 10 of the lower ones were converged saddles that lead to the products, and those were at most 0.5 eV lower.", "As a test of the program alone, VASP made r²SCAN+rVV10 single points on the same structures for 1099 steps of smaller fragments without spin. Its barriers differed from our DFT code's by a mean 0.004 eV (0.6% of their mean size), and by at most 0.03."], "outcome": "On the lowest proposed path DFT found no saddle, and its start relaxed straight to the products. The top is no stationary point: DFT relaxed it with its reacting coordinates held where PET-MAD's path was highest, and with springs on any other bond within the adsorbate that was about to part.", "top_above_the_reactants_eV": {"rev-vdW-DF2": 0.05, "r²SCAN+rVV10": -0.04, "optB88-vdW": 0.1, "RPBE": 0.0, "range": "0.14 eV, of values near zero (0.14 eV without RPBE)"}, "reaction_energy_eV": {"rev-vdW-DF2": -0.83, "r²SCAN+rVV10": -0.95, "optB88-vdW": -0.69, "RPBE": -0.79, "range": "0.26 eV, 32% of their mean size (0.26 eV without RPBE)", "signs": "agree"}, "rates": {"about": "By transition-state theory, at kT/h over the highest in free energy of the top and the two sides, with no tunnelling, diffusion or count of equivalent paths. Where two fragments meet, a constant is per site, and is to be multiplied by both coverages. The adsorbate's atoms vibrate harmonically on a rigid slab, with imaginary modes and those under 50 cm⁻¹ raised to that, which understates the entropy of what is loosely bound.", "°C": [200, 300, 400], "forward": {"rev-vdW-DF2_zero_point_change_to_the_top_eV": -0.01, "rev-vdW-DF2_prefactor_over_the_top_at_300_°C_per_s": "1.4e+12", "log10_rate_constant_per_s": {"rev-vdW-DF2": [11.8, 11.8, 11.9], "r²SCAN+rVV10": [12.7, 12.6, 12.5], "optB88-vdW": [11.2, 11.4, 11.5], "RPBE": [12.3, 12.3, 12.2], "range": [1.5, 1.2, 1.0], "range_without_RPBE": [1.5, 1.2, 1.0]}}, "backward": {"rev-vdW-DF2_zero_point_change_to_the_top_eV": 0.01, "rev-vdW-DF2_prefactor_over_the_top_at_300_°C_per_s": "3.3e+12", "log10_rate_constant_per_s": {"rev-vdW-DF2": [3.1, 4.7, 5.9], "r²SCAN+rVV10": [2.7, 4.4, 5.6], "optB88-vdW": [4.0, 5.5, 6.5], "RPBE": [4.0, 5.5, 6.5], "range": [1.3, 1.1, 0.9], "range_without_RPBE": [1.3, 1.1, 0.9]}}}, "in_rev-vdW-DF2": {"apart": {"SiHI2*": "Si to 1 Nb; I to 1 Nb and 1 Si", "I*": "I to 1 Nb and 1 Si", "SiHI*": "Si to 2 Nb and 2 Si; H to 1 Nb"}, "along_the_path": {"top": {"eV_against_the_top_on_the_structures_mesh": 0.0, "parting_Si2–I4_Å": 2.75, "bonded": "Si to 1 Nb and 2 Si; H to 1 Nb; I to 1 Nb"}, "after": {"eV_against_the_top_on_the_structures_mesh": -0.66, "parting_Si2–I4_Å": 4.1, "bonded": "Si to 1 Nb and 2 Si; H to 1 Nb; I to 1 Nb and 1 Si"}}, "at_the_top": {"bonds_to_the_slab_Å": {"Si2–Si(s)": [2.32, 2.91], "Si2–Nb(s)": [2.68], "H3–Nb(s)": [1.99], "I4–Nb(s)": [2.98]}, "own_bonds_Å": {"I1–Si2": 2.47, "Si2–H3": 1.61, "Si2–I4": 2.75}, "bader_charge_e": -0.49, "bader_charges_e": {"I1": -0.41, "Si2": 0.88, "H3": -0.61, "I4": -0.35}, "work_function_eV": {"clean": 4.98, "with_it": 4.84}, "d_band_centre_of_the_bonded_atoms_when_clean_eV": 0.62, "largest_move_of_a_slab_atom_Å": 0.17, "wavenumbers_cm-1": "17 21 30 35 71 97 139 230 410 566 1191 1436", "structure_Å": "I1 0.00 0.00 3.32; Si2 0.61 -1.44 1.40; H3 -0.79 -1.84 0.72; I4 0.57 -4.07 2.20; Nb(s) -0.17 -1.59 -1.15; Si(s) 0.70 0.86 -0.39; Si(s) 2.29 -2.12 -0.05; Nb(s) 1.24 -4.51 -0.67"}}, "notes": ["In r²SCAN+rVV10 the top lies below the reactants or the products, so the barrier is only the rise to the higher of those."], "run_times": ["a search for a fragment's poses with the learned potential PET-MAD (91 atoms): 613 s on 16 vCPUs (AMD EPYC).", "a search for a step's saddles with the learned potential PET-MAD (91 atoms): 394 s on 16 vCPUs (AMD EPYC).", "rev-vdW-DF2 search for a saddle and its ends in our DFT code, with the learned potential PET-MAD choosing the steps, 2 runs (91 atoms): 560 to 971 s each on 16 vCPUs (AMD EPYC).", "rev-vdW-DF2 relaxation of a slab in our DFT code (87 atoms): 33 s on 16 vCPUs (AMD EPYC).", "rev-vdW-DF2 single point on a slab in our DFT code, with a search for lower electronic states, 3 runs (87 to 91 atoms): 16 to 221 s each on 16 vCPUs (AMD EPYC).", "r²SCAN+rVV10 single point on a slab in our DFT code, with a search for lower electronic states, 2 runs (87 to 91 atoms): 89 to 161 s each on 16 vCPUs (AMD EPYC).", "optB88-vdW single point on a slab in our DFT code, with a search for lower electronic states, 2 runs (87 to 91 atoms): 48 to 52 s each on 16 vCPUs (AMD EPYC, Intel Xeon).", "RPBE single point on a slab in our DFT code, with a search for lower electronic states, 2 runs (87 to 91 atoms): 24 to 49 s each on 16 vCPUs (AMD EPYC, Intel Xeon).", "searches for saddles and their ends with a learned potential, and not DFT (91 atoms): 9 s on one shared H100.", "rev-vdW-DF2 force constants of an adsorbate by finite differences in our DFT code (91 atoms): 317 s on 16 vCPUs (AMD EPYC)."]}